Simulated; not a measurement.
{"formula": "Bi2SiO5", "space_group": "Cmc2_1", "property": "piezoelectric response", "method": {"name": "r²SCAN, from the Berry phases and stresses of strained cells, the Born charges and the vibrations at Γ, at 0 K", "program": "dft", "known_error": "In our tests of r²SCAN on three crystals like wurtzite, d₃₃ was 2 to 20% from the measured one, and a soft crystal's coefficients, or those whose electrons' and atoms' parts largely cancel, can be much further off."}, "notes": ["The coefficients are the independent ones of one domain, in Voigt's notation, with x along a and y in the plane of a and b. e is for a held strain, and d for a free crystal.", "The values leave out spin–orbit coupling.", "The remaining notes are on the crystal's structure and ground state.", "With spin–orbit coupling a gap in r²SCAN is usually too narrow, so it needn't be nearer the real one than the gap without."], "values": {"largest_longitudinal_e_C_per_m2": 4.0, "largest_longitudinal_d_pC_per_N": 26.6, "largest_shear_d_pC_per_N": 43.9, "size_of_hydrostatic_d_pC_per_N": 40.4, "largest_longitudinal_g_mV_m_per_N": 53.2, "largest_thickness_coupling_k2_percent": 22.0, "largest_shear_thickness_coupling_k2_percent": 18.6, "largest_clamped_film_e31f_C_per_m2": 2.3, "largest_harvesting_figure_GPa": 11.9, "e_C_per_m2": {"e15": -0.25, "e24": 2.12, "e31": 2.41, "e32": 2.92, "e33": 3.76}, "d_pC_per_N": {"d15": -5.7, "d24": 43.9, "d31": 9.1, "d32": 12.2, "d33": 19.2}, "elastic_constants_GPa": {"C11": 128, "C12": 63.3, "C13": 24.7, "C22": 149, "C23": 27.5, "C33": 167, "C44": 48.2, "C55": 44.2, "C66": 62.3}}, "structure": {"cell": {"a": 15.232, "b": 5.491, "c": 5.341}, "sites": [["Bi", "8b", 0.1654, 0.2186, 0], ["Si", "4a", 0, 0.3224, 0.4383], ["O", "4a", 0, 0.4777, 0.7037], ["O", "8b", 0.0909, 0.1742, 0.418], ["O", "8b", 0.2512, 0.4865, 0.2249]], "relaxed_in": "r²SCAN", "starting_structure": "a calculated one from the Materials Project"}, "ground_state": {"method": "r²SCAN", "program": "dft", "energy_above_hull_meV_per_atom": 11, "magnetic_order": "none"}, "notes_on_the_results": {"notes": ["The longitudinal e is largest in size along (x, y, z) = (0.00, 0.54, 0.84), at +4.00 C/m². Of that, −0.11 comes from the electrons with the atoms held, and +4.11 from the atoms' shifts.", "A plate's most nearly longitudinal thickness vibration has a coupling k² of up to 22.0%, with the plate's normal along (x, y, z) = (0.00, 0.61, 0.79). Along it, the static permittivity with the cell held is 43.5, and the stiffness against stretching is 144 GPa. A shear thickness vibration's k² is up to 18.6%, with the normal along b.", "In a film that its substrate holds in the plane, the transverse coefficient e₃₁,f, which is the charge on its faces for a stretch in the plane, is up to 2.30 C/m² in size, with the film's normal along c. The harvesting figure e₃₁,f²/ε is up to 11.9 GPa, with the normal along (x, y, z) = (0.83, 0.26, 0.49), where the film's relative permittivity is 26.3.", "In size, the largest longitudinal d is 26.6 pC/N, along (x, y, z) = (0.00, 0.70, 0.71). The largest voltage coefficient g of a plate with electrodes on its faces, which is d over the free crystal's permittivity, both along its normal, is 53.2 mV m/N, along (x, y, z) = (0.00, 0.70, 0.71). The largest shear coefficient of any cut is 43.9 pC/N in size, with the field along b, and the shear in a plane that contains the field. The hydrostatic coefficient, which is the polarisation that an equal pressure on all sides gives, is 40.4 pC/N in size. For a field along the polar axis, in whichever sense gives the larger result, the least of the three principal strain coefficients is 9.1 pC/N, so the crystal swells in every direction.", "The remaining notes are on the crystal's structure and ground state.", "Without spin–orbit coupling, a wide gap in r²SCAN of an oxide of Bi is typically within about 10% of the measured edge of absorption."]}, "run_times": {"this_property": ["r²SCAN DFPT Γ-point phonons, permittivity and Born charges with their ground state (16 atoms, 36 k-points, 192-point k-mesh for the field's response in a reduced basis): 3.1 min on 16 vCPUs (AMD EPYC).", "r²SCAN single point with Berry-phase polarisation, 7 runs (16 atoms, 5×5×5 k-mesh): 26 to 83 s each on 4 vCPUs, summing to 6.5 min.", "Together these used 76 vCPU-minutes."]}}